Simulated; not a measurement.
{"formula": "InTeS", "space_group": "Cmcm", "property": "Bader charges", "method": {"name": "r²SCAN+rVV10, with Bader's analysis of the density", "program": "our DFT code", "known_error": "In our tests on over 100 crystals, our DFT code's and VASP's mean charges of an element differed by 0.01 e in the median, and by about 0.3 e at most, in perchlorates, where our DFT code's match a calculation with all the electrons."}, "notes": ["A Bader charge is not an oxidation state: in a salt it's usually smaller, and in an alloy it also counts how the atoms share the space.", "Our own script averages the atoms' charges, and gives any maximum of the density on a bond between two like atoms of a non-metal or metalloid to those atoms.", "Electrons between the atoms, as in an electride, count as an atom's unless the density has a maximum there.", "The values leave out spin–orbit coupling."], "values": {"mean_charges_e": {"In": 1.22, "Te": -0.24, "S": -0.98}, "mean_basin_volumes_Å3": {"In": 17.7, "Te": 33.7, "S": 27.1}}, "structure": {"cell": {"a": 3.977, "b": 14.038, "c": 5.622}, "sites": [["In", "4c", 0, 0.1796, 0.25], ["Te", "4c", 0, 0.522, 0.25], ["S", "4c", 0, 0.7992, 0.25]], "relaxed_in": "r²SCAN+rVV10", "starting_structure": "a calculated one from the Alexandria database"}, "ground_state": {"method": "r²SCAN+rVV10", "program": "our DFT code", "energy_above_hull_meV_per_atom": 84, "magnetic_order": "none"}, "run_times": {"this_property": ["Our DFT code, r²SCAN+rVV10 single point with Bader charges (6 atoms, 560 k-points): 25 s on 4 vCPUs (AMD EPYC)."]}}